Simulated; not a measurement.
{"formula": "RbGe3As3", "space_group": "Pnma", "property": "point defect", "of": {"defect": "P on As's site", "site": ["As", "4c", 0.1156, 0.25, 0.4164]}, "method": {"name": "r²SCAN+rVV10 supercell at one k-point, searched from several starting structures in PBEsol, corrected for its size, and set against HSE06's band edges", "program": "VASP 6.6.1, with our DFT code for the band edges and the permittivity, and pydefect 0.10.1 for the correction"}, "notes": ["Charges from +2 to −2 were calculated, in a supercell of 84 atoms whose images lie 10.0 Å apart. There, at one mean-value k-point, away from Γ, VASP relaxed 17 defect structures with PBEsol, and then, with r²SCAN+rVV10, the best at each charge that the defect held. A relaxation stops, often at its first step in the second functional, once it is predicted to gain under 4 meV more in the first or 8 meV in the second, and that gain is counted. One that runs out of steps may have up to 50 meV left. The size correction (after Kumagai and Oba) uses a static permittivity of 9.3 to 14.5 by axis. Of three sites it is on the one that is lowest at a charge of 0, by 0.01 and 0.02 eV in PBEsol. Its other charges were started only there, and on another site its levels may differ.", "An electron that might trap itself beside it wasn't sought. Only the nearest neighbours are listed, so longer bonds may be left out."], "caution": "The crystal's structure or ground state is in some doubt; see the notes after the results.", "values": {"host_band_gap_eV": 1.22, "stable_charges": [0], "transition_levels": [], "formation_energy_with_fermi_level_at_valence_band_top_eV": {"0": 0.04}, "formation_energy_with_fermi_level_in_mid_gap_eV": 0.04, "growth_for_these_energies": {"favours_the_defect": "most", "chemical_potentials_from_elements_at_0_K_eV": {"P": -0.1, "As": -0.1}, "in_equilibrium_with": ["solid RbGe₃P₃ (structure by analogy)"]}}, "structure": {"cell": {"a": 9.999, "b": 3.823, "c": 19.118}, "sites": [["Rb", "4c", 0.2265, 0.25, 0.0424], ["Ge", "4c", 0.0181, 0.25, 0.6336], ["Ge", "4c", 0.311, 0.25, 0.342], ["Ge", "4c", 0.4117, 0.25, 0.7446], ["As", "4c", 0.0409, 0.25, 0.8663], ["As", "4c", 0.1156, 0.25, 0.4164], ["As", "4c", 0.2406, 0.25, 0.2209]], "relaxed_in": "r²SCAN+rVV10", "starting_structure": "a calculated one from the Materials Project"}, "ground_state": {"method": "r²SCAN+rVV10", "program": "our DFT code", "energy_above_hull_meV_per_atom": 0, "magnetic_order": "none"}, "notes_on_the_results": {"notes": ["Aligned by the mean electrostatic potential, HSE06's valence-band top lies 0.09 eV below r²SCAN+rVV10's, and its conduction-band bottom 0.19 eV above r²SCAN+rVV10's, whose gap is 0.94 eV with the supercell's settings. Unless it is said below, a deep level stays put while those edges move, so its depth changes by that edge's shift.", "The defect is neutral at every Fermi level, with no level in the gap.", "At a charge of 0, it has 3 Ge at 2.32 to 2.44 Å, where As had 3 Ge at 2.42 to 2.52 Å.", "The remaining notes are on the crystal's structure and ground state.", "At its size, the gap in r²SCAN+rVV10 is typically 20 to 40% too narrow, by our tests, and can be under half the real one."], "on_the_method": {"known_error": "This sort of defect wasn't checked systematically, but donors' levels deeper than 0.1 eV were 0.4 eV from measured ones on average, and anion vacancies' 0.6 eV; formation energies were 0.5 eV off for Schottky and Frenkel pairs, nearly all in halides, and a like calculation of neutral oxygen vacancies was 0.8 eV off."}}, "run_times": {"this_property": ["Our DFT code, r²SCAN single point (28 atoms, 12 k-points): 31 s on 4 vCPUs (Intel Xeon Platinum 8488C).", "Our DFT code, r²SCAN single point (28 atoms, 72 k-points): 12 s on 16 vCPUs (AMD EPYC).", "Our DFT code, r²SCAN single point with band energies, 2 runs (28 atoms): 16 s (32 k-points, bands at 4 k-points) and 25 s (12 k-points, bands at 46 k-points) on 16 vCPUs (AMD EPYC).", "Our DFT code, r²SCAN single point with band energies, 2 runs (28 atoms, 12 k-points): 27 s (bands at 15 k-points) and 34 s (bands at 7 k-points) on 4 vCPUs (Intel Xeon 6975P-C).", "Our DFT code, HSE06 single point with band energies (28 atoms, 18 k-points, bands at 4 k-points): 6.1 min on 32 vCPUs (AMD EPYC).", "Our DFT code, r²SCAN DFPT Γ-point phonons, permittivity and Born charges with their ground state (28 atoms, 32 k-points, 216-point k-mesh for the density and further k-points of its own for the field's response): 5.0 min on 32 vCPUs (AMD EPYC).", "pydefect, finite-size charge corrections, 12 runs: 2 to 4 s each on 4 vCPUs (AMD EPYC), summing to 34 s.", "Its runs, timed or not, include those on the perfect crystal, and any on an element, but not those behind its hull of competing phases."]}}